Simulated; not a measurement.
{"formula": "MgCdCr4Se8", "space_group": "F-43m", "property": "effective masses", "method": {"name": "r²SCAN without spin–orbit coupling or phonons, as the bare bands' conductivity masses, averaged over each edge's carriers at 300 K", "program": "The DFT code and BoltzTraP2 26.3.1", "known_error": "We have no test on magnets, whose masses depend strongly on the functional."}, "notes": ["The distance to the next band is the least at one k-point, among the states within 0.1 eV of the edge.", "A density-of-states mass is that of one band with both spins which would hold as many carriers.", "Spin–orbit coupling splits a degenerate valence top, and in our tests on nine cubic crystals made the holes' density-of-states mass 1.8 times lighter.", "The moments are held in their order, which a real crystal may have lost at 300 K. Another order, even of nearly the same energy, can halve or double a heavy mass.", "The remaining notes are on the crystal's structure and ground state.", "r²SCAN can choose the wrong magnetic order, or give one to a crystal that really has none."], "caution": "The crystal's structure or ground state is in some doubt; see the notes after the results.", "structure": {"cell": {"a": 10.765}, "sites": [["Mg", "4a", 0, 0, 0], ["Cd", "4c", 0.25, 0.25, 0.25], ["Cr", "16e", 0.6255, 0.6255, 0.6255], ["Se", "16e", 0.3897, 0.3897, 0.3897], ["Se", "16e", 0.8627, 0.8627, 0.8627]], "relaxed_in": "r²SCAN", "starting_structure": "a calculated one, made by putting other elements into a structure from the Materials Project or the Crystallography Open Database and relaxing it with the learned potential PET-OMat"}, "values": {"electron_mass_mₑ": 0.59, "electron_density_of_states_mass_mₑ": 0.77, "effective_density_of_conduction_states_at_300_K_per_cm3": 1.7e+19, "conduction_bottom_at": "X", "distance_to_the_next_conduction_band_of_its_spin_eV": 0.16, "distance_to_the_conduction_bottom_of_the_other_spin_eV": 0.34, "hole_mass_mₑ": 2.9, "hole_density_of_states_mass_mₑ": 4.8, "effective_density_of_valence_states_at_300_K_per_cm3": 2.6e+20, "valence_top_at": "Γ", "distance_to_the_next_valence_band_of_its_spin_eV": 0.0, "distance_to_the_valence_top_of_the_other_spin_eV": 0.11}, "ground_state": {"method": "r²SCAN", "program": "dft", "energy_above_hull_meV_per_atom": 0, "magnetic_order": "ferromagnetic"}, "notes_on_the_results": {"notes": ["Three bands of one spin meet at the valence top, to within 5 meV.", "The remaining notes are on the crystal's structure and ground state.", "Without a U, the gap in r²SCAN of a compound with moments on an open d shell can be several times too narrow."]}, "run_times": {"this_property": ["r²SCAN single point with band energies, 6 runs (14 atoms, 128 k-points, spin-polarised): from 7 s (bands at 16 k-points) to 4.6 min (bands at 320 k-points) on 16 vCPUs, summing to 9.5 min.", "r²SCAN single point with band energies (14 atoms, 128 k-points, bands at 1 k-point, spin-polarised): 46 s on 4 vCPUs (Intel Xeon).", "BoltzTraP2, band interpolation and Boltzmann transport (14 atoms, 11 bands, 230 irreducible k-points): 9 s on 4 vCPUs (AMD EPYC).", "Together these used 2.6 vCPU-hours."]}}